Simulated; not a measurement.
{"step": "Hf(NH2)I* → Hf(HI)(NH)*", "face": "HfN(100)", "about": "Part of a network of reactions for the thermal atomic layer deposition of HfN on itself. The slab was cut from the crystal at rev-vdW-DF2's lattice (a = 4.529 Å), and is 6.9 Å thick, with its lowest 50% of atoms held and Hf and N outermost. In rev-vdW-DF2 it had the lowest surface energy of 6 endings with the film's own formula, of 6 low-index faces that aren't polar, each in its smallest cell. In rev-vdW-DF2's tests of this slab with Cl, CO and an adatom, a finer k-mesh than the energies' moved an energy of adsorption by up to 0.02 eV (1.1%), a wider cell (where the site was the same) by 0.01 eV (0.6%), and more held layers by 0.07 eV (3.0%), where the percentages are of those energies' mean size. Its low work function can bring the program's warning of density in the vacuum, but 7.5 Å more vacuum moved the energies of NH₃, NH₂ and Br by at most 0.001 eV (0.1% of their binding). Vibrations are taken on a rigid slab, so by the reduced mass the stretch of a bond to one of its N, other than H's, can be a quarter or more too low.", "method": "Plane-wave PAW DFT in our DFT code. rev-vdW-DF2 made the structures and vibrations, from starts that learned potentials proposed, and r²SCAN+rVV10, optB88-vdW and RPBE are single points on those structures. optB88-vdW is close kin to rev-vdW-DF2, so their agreement shows little, and RPBE has no dispersion, so it binds large fragments too weakly. A star marks what is adsorbed. Each fragment is alone in its cell on a clean face, where a film that grows is crowded and rough. Energies are electronic, with no zero-point energy unless they say so. The slab is Hf40N40, with its lowest 40 atoms held, in a cell of 1.03 nm² by 22.5 Å, with a dipole correction. Its k-mesh is 2×2 shifted for structures and 3×3 for energies, which are extrapolated from a Gaussian smearing of 0.2 eV. Each energy had a search for lower electronic states. rev-vdW-DF2's also tested for a magnet, and the other methods have spin only where it found one. Reactants and products are each at their lowest found, and apart, from runs that aren't among those timed here.", "search": "The learned potential PET-MAD began 36 scans and 80 guesses with the bonds half made, and refined the lowest.", "known_errors": ["Against 9 binding energies of H, O and small molecules on Ru, Rh and Ir, derived from measurements, the mean absolute error was 0.33 eV (29% of the mean size) in rev-vdW-DF2, 0.49 (43%) in r²SCAN+rVV10, 0.33 (29%) in optB88-vdW and 0.29 (25%) in RPBE. In rev-vdW-DF2, all of them were too strong. RPBE's error is mostly that of NH₃ and two alkanes, which it binds too weakly or not at all. In rev-vdW-DF2, 7 differences between them of over 0.2 eV (0.61 on average) were 25% off, and 100% had the right sign. So rev-vdW-DF2 missed our pass mark (0.2 eV and 25%, with differences under 50% off and 85% right in sign). Trends between faces are barely tested. No measured case had a halogen, a precursor or a large ligand, or was on Mo or a compound.", "In all 26 whole reactions that were checked against tabulated enthalpies (of metal halides, carbonyls and RuO₄), all four methods put the way from the gaseous precursor to the film too far uphill, by a mean 1.6 to 1.9 eV a molecule (47% to 57% of the mean size). Their spread doesn't show this error, and how it's shared among the steps is unknown.", "A random 162 steps were searched again on PET-MAD alone, about three times as hard and from another seed. In rev-vdW-DF2 its top was over 0.1 eV lower (about 14% of a typical barrier) in 24, and that much higher in 11. Only 10 of the lower ones were converged saddles that lead to the products, and those were at most 0.5 eV lower.", "As a test of the program alone, VASP made r²SCAN+rVV10 single points on the same structures for 1099 steps of smaller fragments without spin. Its barriers differed from our DFT code's by a mean 0.004 eV (0.6% of their mean size), and by at most 0.03."], "outcome": "Its barrier is unknown, which doesn't show that the step is slow. The search with the potential found no path from these reactants to these products.", "reaction_energy_eV": {"rev-vdW-DF2": 2.4, "r²SCAN+rVV10": 2.41, "optB88-vdW": 2.35, "RPBE": 2.21, "range": "0.20 eV, 9% of their mean size (0.06 eV without RPBE)", "signs": "agree"}, "run_times": ["a search for a fragment's poses with the learned potential PET-MAD (85 atoms): 353 s on 16 vCPUs (AMD EPYC).", "a search for a step's saddles with the learned potential PET-MAD (85 atoms): 945 s on 16 vCPUs (AMD EPYC)."]}